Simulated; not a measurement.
{"formula": "Y2TiPt4Al3", "space_group": "P-4m2", "property": "electric field gradients and quadrupole couplings", "method": {"name": "r²SCAN", "program": "our DFT code", "known_error": "In our tests on 74 crystals, none a known magnet or with a U, 83 quadrupole couplings lay typically 10% from the measured ones, but small ones can be far off, and in four salts with nearly degenerate d orbitals Fe's Mössbauer splittings were mostly 1.6 to 3 times too large."}, "notes": ["The gradients are for atoms at rest. Vzz is the tensor's principal value of largest size. A coupling is the size of eQVzz/h, for the isotope's tabulated quadrupole moment Q (Stone, IAEA, INDC(NDS)-0833, 2021). A site's number counts its element's sites in the structure's order. The gradients are calculated with harder PAW data than usual, which can change the gradients at elements other than Pt by about a tenth.", "Spin–orbit coupling is left out, which can move the gradients at and beside Pt. In our tests it moved some heavy elements' by next to nothing, and Bi's in Bi₂Se₃ by over half.", "At Y, Ti, Al1 and Al2, a coarser mesh of k-points may change the gradient by up to a quarter, or by 0.04 × 10²¹ V/m² where it is small.", "The gradients are those of the magnetic state, whose order, uneven filling of the orbitals or slight distortion can give a site a gradient or an asymmetry that the structure's symmetry forbids. Where it makes a site's atoms differ, the largest is given. An NQR line leaves out the hyperfine field of that order, which would split it.", "The remaining notes are on the crystal's structure and ground state.", "r²SCAN can give a metal moments that are too large, or that the real one lacks, and can choose the wrong order."], "caution": "Some of these results are doubtful; see the notes after them.", "values": {"sites": {"Y": {"Vzz_1e21_V_per_m2": 4.91, "asymmetry": 0.39}, "Ti": {"Vzz_1e21_V_per_m2": 0.36, "asymmetry": 0.0, "isotope": "49Ti", "quadrupole_coupling_size_MHz": 2.14, "highest_NQR_line_MHz": 0.459}, "Al1": {"Vzz_1e21_V_per_m2": 0.35, "asymmetry": 0.0, "isotope": "27Al", "quadrupole_coupling_size_MHz": 1.25, "highest_NQR_line_MHz": 0.374}, "Al2": {"Vzz_1e21_V_per_m2": -1.48, "asymmetry": 0.13, "isotope": "27Al", "quadrupole_coupling_size_MHz": 5.25, "highest_NQR_line_MHz": 1.57}}}, "structure": {"cell": {"a": 4.162, "c": 10.674}, "sites": [["Y", "2g", 0, 0.5, 0.2541], ["Ti", "1a", 0, 0, 0], ["Pt", "1c", 0.5, 0.5, 0.5], ["Pt", "1d", 0, 0, 0.5], ["Pt", "2g", 0, 0.5, 0.8594], ["Al", "1b", 0.5, 0.5, 0], ["Al", "2g", 0, 0.5, 0.6296]], "relaxed_in": "r²SCAN", "starting_structure": "a calculated one from the Alexandria database"}, "ground_state": {"method": "r²SCAN", "program": "our DFT code", "energy_above_hull_meV_per_atom": 40, "magnetic_order": "antiferromagnetic"}, "notes_on_the_results": {"notes": ["At Pt1, a coarser mesh of k-points changes the gradient by 11%.", "By Löwdin's projections, Pt1's d orbitals hold 9.02 electrons, and dxy + dx²−y² − (dxz + dyz)/2 − dz² is −0.07, with z along the axis of Vzz; Pt2's d orbitals hold 9.03 electrons, and dxy + dx²−y² − (dxz + dyz)/2 − dz² is −0.08, with z along the axis of Vzz; Pt3's d orbitals hold 8.97 electrons, and dxy + dx²−y² − (dxz + dyz)/2 − dz² is +0.02, with z along the axis of Vzz. These counts move charge from anions to cations, so they compare only between sites with like neighbours, and to about 0.03 electron. A positive imbalance makes Vzz more positive, but uneven p orbitals, which aren't counted, often outweigh it.", "The gradient at Pt1, Pt2 and Pt3 is what is left of large parts that cancel. In our repeats of gradients over 0.3 × 10²¹ V/m² that passed our other checks, our DFT code's and VASP's sizes differed by over a quarter at 3 of 36 sites of Pd and 12 of 55 of Pt."]}, "run_times": {"this_property": ["Our DFT code, r²SCAN single point with electric field gradients, 2 runs (20 atoms, spin-polarised, 800 eV cutoff): 1.9 min (484 k-points) and 3.7 min (288 k-points) on 16 vCPUs.", "Our DFT code, r²SCAN single point (20 atoms, 288 k-points, spin-polarised): 2.0 min on 16 vCPUs (Intel Xeon).", "Together these used 2.1 vCPU-hours."]}}